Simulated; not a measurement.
{"formula": "Mn3Ti5O16", "space_group": "Cm", "property": "relaxed structure and formation energy", "method": {"name": "r²SCAN+U (U = 1.7 eV on Mn and 1.4 eV on Ti)", "program": "dft", "known_error": "On oxides and halides with a U in our tests, it missed measured formation enthalpies by 0.03 eV per atom and volumes by 1% on average. Its competing phases and elements may have used any of our builds. Put on one zero, their energies agreed within 0.13 meV per atom in nine of ten, but about one magnetic run in fifty ended in another state."}, "notes": ["A learned potential took the relaxation's first steps, and DFT finished it. No distortion of lower symmetry was looked for, except any that an order of spins or orbitals brings, so the crystal may be unstable against one.", "The hull is built from a list of measured and predicted phases of these elements, in the same method. Most of those were relaxed by a learned potential and then loosely by DFT, which in a few left the potential's cell as it was.", "The energies of the metals with a U, and of O₂, F₂ and Cl₂, each have a shift that is fitted to measured formation enthalpies.", "A label such as Mn1 counts that element's sites, in the structure's order.", "The formation energy is relative to Mn's fitted energy, Ti's fitted energy and O₂'s fitted energy.", "Its gap is called direct or indirect in the zone of the magnetic cell, which is twice as large as the crystal's primitive cell and folds its bands.", "In our tests on oxides, the gap in r²SCAN with a U missed measured ones by 0.5 eV on average, and was about as often too wide as too narrow.", "r²SCAN+U can choose the wrong magnetic order, or give one to a crystal that really has none."], "values": {"formation_energy_eV_per_atom": -2.655, "energy_above_hull_meV_per_atom": 97, "band_gap_eV": 2.3, "gap_is_direct": false, "least_direct_gap_eV": 2.39, "density_g_per_cm3": 4.2, "volume_Å3_per_atom": 10.88, "magnetic_order": "antiferromagnetic", "kind_of_order_is_decided_in_this_method": true, "net_moment_μB_per_formula_unit": 0.0, "dimensions_of_bonding": 3, "is_polar": true, "nearest_neighbours_Å": {"Mn–O": 1.87, "Ti–O": 1.89}, "neighbours": {"Mn1 and Mn2": "6 O at 1.87 to 1.96 Å [MnO₆ octahedron, angles 80 to 99°]", "Ti1, Ti2, Ti3 and Ti4": "6 O at 1.89 to 2.07 Å [TiO₆ octahedron, angles 76 to 102°]", "O1, O3, O5 and O6": "1 Ti at 1.91 to 2.04 Å and 2 Mn at 1.89 to 1.95 Å", "O2, O8, O11 and O12": "1 Mn at 1.87 to 1.92 Å and 2 Ti at 1.92 to 2.02 Å", "O4 and O7": "3 Ti at 1.89 to 2.07 Å", "O9 and O10": "2 Ti at 1.93 to 1.96 Å and 1 Mn at 1.96 Å"}, "shortest_distances_of_other_pairs_Å": {"Mn–Mn": 2.85, "Ti–Ti": 2.87, "Mn–Ti": 2.88}, "lowest_mixture_of_other_formulas": [{"formula": "TiO2", "space_group": "I4_1/amd", "share_of_atoms": 0.625, "formation_energy_eV_per_atom": -3.301, "structure_is_from": "the Materials Project"}, {"formula": "MnO2", "space_group": "P4_2/mnm", "share_of_atoms": 0.375, "formation_energy_eV_per_atom": -1.836, "structure_is_from": "the Materials Project"}], "energy_above_that_mixture_meV_per_atom": 97}, "structure": {"cell": {"a": 10.044, "b": 5.808, "c": 8.956, "beta": 91.37}, "sites": [["Mn", "2a", 0, 0, 0], ["Mn", "4b", 0.0871, 0.2544, 0.4991], ["Ti", "2a", 0.3359, 0, 0.4962], ["Ti", "2a", 0.5055, 0, 0.2184], ["Ti", "2a", 0.8454, 0, 0.7156], ["Ti", "4b", 0.251, 0.2527, 0.9958], ["O", "2a", 0.0077, 0, 0.607], ["O", "2a", 0.1642, 0, 0.8951], ["O", "2a", 0.1657, 0, 0.3959], ["O", "2a", 0.3425, 0, 0.1086], ["O", "2a", 0.5119, 0, 0.6078], ["O", "2a", 0.6508, 0, 0.3808], ["O", "2a", 0.6938, 0, 0.8688], ["O", "2a", 0.8421, 0, 0.1095], ["O", "4b", 0.0878, 0.2524, 0.1098], ["O", "4b", 0.2578, 0.2523, 0.6092], ["O", "4b", 0.4139, 0.2863, 0.8747], ["O", "4b", 0.4363, 0.2189, 0.3736]], "relaxed_in": "r²SCAN+U (U = 1.7 eV on Mn and 1.4 eV on Ti)", "before_relaxation": {"source": "a calculated one from the Alexandria database", "space_group": "Cm", "cell": {"a": 10.171, "b": 5.883, "c": 9.06, "beta": 91.24}, "sites": [["Mn", "2a", 0, 0, 0], ["Mn", "4b", 0.0879, 0.2555, 0.498], ["Ti", "2a", 0.336, 0, 0.493], ["Ti", "2a", 0.5043, 0, 0.2136], ["Ti", "2a", 0.8472, 0, 0.7123], ["Ti", "4b", 0.2509, 0.2542, 0.9924], ["O", "2a", 0.0075, 0, 0.607], ["O", "2a", 0.1657, 0, 0.8947], ["O", "2a", 0.168, 0, 0.3948], ["O", "2a", 0.3441, 0, 0.1069], ["O", "2a", 0.5119, 0, 0.6071], ["O", "2a", 0.6514, 0, 0.3786], ["O", "2a", 0.6929, 0, 0.8684], ["O", "2a", 0.8406, 0, 0.1085], ["O", "4b", 0.0889, 0.2548, 0.1089], ["O", "4b", 0.2609, 0.2531, 0.6081], ["O", "4b", 0.4129, 0.2865, 0.8734], ["O", "4b", 0.4364, 0.2175, 0.3719]]}}, "notes_on_the_results": {"notes": ["Through its 6 O, Mn1 shares edges with 5 Ti, and corners with 2 Ti. Through its 6 O, Mn2 shares edges with 2 Mn and 3 Ti, and corners with 2 Ti. Through its 6 O, each Ti shares edges with 1 to 4 Mn and 1 to 3 Ti, and corners with 0 to 4 Mn and 2 to 4 Ti (Ti–O–Ti 129 to 130°).", "The TiO₂ in the mixture lies 8 meV per atom below its usual form, which is in space group P4_2/mnm (COD 9001681).", "No other structure of this formula was found to lie lower.", "Occupations of the d shells' natural orbitals, out of 1 for each spin, with U = 1.7 eV on Mn and 1.4 eV on Ti: Mn1, majority 0.99 × 3, 0.49 × 2 and minority 0.33, 0.32, 0.14, 0.12 × 2; Mn2, majority 0.99 × 3, 0.51, 0.49 and minority 0.32 × 2, 0.14, 0.12, 0.10; Ti1, 0.30 × 2, 0.18, 0.15, 0.14 in both spins; Ti2, majority 0.30, 0.29, 0.18, 0.15 × 2 and minority 0.29 × 2, 0.17, 0.14 × 2. Other sites are left out."]}, "run_times": {"relaxation_and_ground_state": ["The learned potential PET-OMat, first guess at the structure, which DFT may not use (24 atoms): 12 s on 4 vCPUs (AMD EPYC).", "r²SCAN+U single point, 22 runs (spin-polarised): from 9 s (24 atoms, 48 k-points, light settings) to 81 s (48 atoms, 96 k-points) on 16 vCPUs (AMD EPYC), summing to 8.7 min.", "r²SCAN+U single point (24 atoms, 48 k-points, light settings): 25 s on 4 vCPUs (AMD EPYC).", "r²SCAN+U relaxation (24 atoms, 48 k-points, spin-polarised, 8 steps): 28 s on 16 vCPUs (AMD EPYC).", "r²SCAN+U single point with band energies, 3 runs (48 atoms, 96 k-points, spin-polarised): from 83 s (bands at 17 k-points) to 2.1 min (bands at 22 k-points) on 16 vCPUs (AMD EPYC), summing to 5.1 min.", "Together these used 3.8 vCPU-hours."]}}